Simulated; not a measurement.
{"formula": "YZrPd4Al2", "space_group": "P-6m2", "property": "optical response and colour of a metal", "method": {"name": "r²SCAN", "program": "dft", "known_error": "In our tests on 21 metals, its reflectance near 633 nm missed the measured one by 4 percentage points in the median, but by 19 to 28 in copper, TiN and AuAl₂, and in an earlier test by 38 in VN."}, "notes": ["The spectrum is that of independent particles, without local fields or spin–orbit coupling. The free electrons' damping isn't calculated, but taken as 0.1 eV. The transitions between bands are smeared by 0.1 eV, and their lifetimes, which would smooth peaks and dips, are left out.", "A reflectance is a flat surface's at normal incidence, and the colour is that of its mirror reflection in daylight. They and ε are means over polarisations. The film is free-standing and has that mean ε, and the sunlight is AM1.5G. The sphere is far smaller than the wavelength, and a value for a range is a mean over photon energy. The dip is the lowest clear local minimum from 390 to 750 nm, and its place is only rough.", "The lowest plasmon is taken as the first energy at which ε₁ rises through zero with an ε₂ under 2, or under 5 if that zero is sharp. The strongest peak of energy loss can lie far higher. Over 8 eV ε₁ often grazes zero, so the plasmon can be many eV wide, and another zero could have counted. Its energy hasn't been tested against measurement."], "structure": {"cell": {"a": 4.31, "c": 8.897}, "sites": [["Y", "1a", 0, 0, 0], ["Zr", "1d", "1/3", "2/3", 0.5], ["Pd", "2g", 0, 0, 0.342], ["Pd", "2h", "1/3", "2/3", 0.178], ["Al", "2i", "2/3", "1/3", 0.2619]], "relaxed_in": "r²SCAN", "starting_structure": "a calculated one from the Open Quantum Materials Database"}, "values": {"unscreened_plasma_energy_of_free_electrons_eV": 4.48, "least_unscreened_plasma_energy_over_polarisations_eV": 3.19, "polarisation_of_plasmon_and_onset": "across c", "lowest_plasmon_eV": 13.31, "interband_onset_eV": null, "reflectance_percent": {"450 nm": 46, "550 nm": 37, "633 nm": 43, "650 nm": 47}, "permittivity_at_633_nm": {"ε1": -0.13, "ε2": 9.4}, "dip_in_reflectance": {"wavelength_nm": 580, "reflectance_percent": 36}, "interband_ε2": {"0.5 eV": 86, "0.75 eV": 33, "1 eV": 19, "1.25 eV": 16, "1.5 eV": 11, "2 eV": 8.9, "3 eV": 13, "5 eV": 8.6}, "plasmonic_quality_−ε1/ε2_at_633_nm": 0.01, "colour_CIELAB": {"L*": 68, "a*": 4, "b*": -8, "C*": 9}, "sunlight_absorbed_by_an_opaque_piece_percent": 42, "daylight_through_a_10_nm_film_percent": 40, "width_of_hyperbolic_range_eV": 0.0, "absorption_of_a_small_sphere_in_water_um2_per_um3": {"400 to 700 nm": 18, "700 to 1350 nm": 7.2}, "mean_interband_ε2_from_800_to_2500_nm": 26}, "ground_state": {"method": "r²SCAN", "program": "dft", "energy_above_hull_meV_per_atom": 9, "magnetic_order": "none"}, "notes_on_the_results": {"notes": ["The free electrons' plasma energy is 4.48 eV (5.0 across c and 3.2 along c). The plasmon is given for light polarised across c, where the crystal conducts best. That polarisation's ε₁ first rises through zero at 2.01 eV, but with an ε₂ of 6.3 that is too damped to count as a plasmon. The lowest zero that is sharp, or has little loss, is the plasmon at 13.31 eV.", "Up to 8 eV, the mean ε₂ of the transitions between bands has local peaks of 15 at 2.7 eV and 8.6 at 5.0 eV. For light polarised across c, the ε₂ of the transitions between bands is already over 1 at 0.3 eV, the lowest energy that is looked at, so no onset is given. A clear window, in which it stays under 1 just above the plasmon, is looked for only where the plasmon lies under 5 eV.", "At 633 nm, by axis, ε is −1.4 + 6.2i across c and 2.5 + 16i along c. Depending on the polarisation, it reflects 40% across c and 48% along c, a contrast of 7 points by the unrounded values.", "Between 0.5 and 5 eV, a small sphere of it in water absorbs with its most prominent peak at 1.92 eV, where its cross-section for each volume is 25 μm² per μm³ and ε is −2.4 + 6.3i for the polarisation that absorbs most. By 5 eV that cross-section has risen further, to 52. The sphere's plasmon needs ε₁ near −3.5 and a small ε₂.", "From 6.01 eV to 7.33 eV, ε₁ is negative for one polarisation and positive for another, and that is the widest of several such stretches. But to count as hyperbolic it has to be larger in size than ε₂ in both, and no such range is 0.05 eV wide. Within that stretch it comes nearest at 6.24 eV, where ε is −2.4 + 5.5i across c and 1.1 + 4.9i along c."]}, "run_times": {"this_property": ["r²SCAN single point with independent-particle optics (8 atoms, 500 k-points, 125 bands, k·p interpolation between the k-points): 75 s on 4 vCPUs (AMD EPYC)."]}}